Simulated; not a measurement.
{"formula": "Rb4CePm3S8", "space_group": "R-3m", "property": "relaxed structure and formation energy", "method": {"name": "r²SCAN+rVV10", "program": "our DFT code", "known_error": "On compounds with a large volume per atom in our tests, it missed measured formation enthalpies by 0.06 eV per atom and volumes by 1.7% on average. Its competing phases and elements may have used any of our builds. Put on one zero, their energies agreed within 0.13 meV per atom in nine of ten, but about one magnetic run in fifty ended in another state."}, "notes": ["A learned potential took the relaxation's first steps, and DFT finished it. No distortion of lower symmetry was looked for, except any that an order of spins or orbitals brings, so the crystal may be unstable against one.", "The hull is built from a list of measured and predicted phases of these elements, in the same method. Most of those were relaxed by a learned potential and then loosely by DFT, which in a few left the potential's cell as it was.", "The density takes Pm's mass number as 145.", "A label such as Rb1 counts that element's sites, in the structure's order.", "The formation energy is relative to bcc Rb, fcc Ce, double hcp Pm and orthorhombic S₈.", "Our list of phases has no other structure of this formula, so none was compared.", "Pm is calculated as trivalent, with its 4f electrons held in the core, so their moment and levels are left out. Its PAW file is pslibrary's, regenerated with an added f projector that was set by agreement with VASP.", "Holding 4f in the core leaves false steps in formation energy from one lanthanide to the next. The energy above the hull mostly cancels these steps. r²SCAN leaves the 4f electron of trivalent Ce at the Fermi level, which can make an insulator a metal. A partly filled 4f shell has several states in r²SCAN, and a calculation can end in one that is up to 0.1 eV per atom above the lowest. A frozen 4f shell overstates the lanthanides' contraction. In our r²SCAN tests against measured cells, insulators' volumes were typically 2% too large with Pr or Nd and 1 to 2% too small with Dy to Tm, against 0.5% too large with Y, La or Lu.", "Promethium has no stable isotope, so this crystal is radioactive.", "Beside the open 4f shell of trivalent Ce, Eu or Yb, the gap in r²SCAN+rVV10 usually opens at the 4f levels, and was 4 to 8 times too narrow in our tests on five oxides.", "r²SCAN+rVV10 can choose the wrong magnetic order, or give one to a crystal that really has none.", "The moment on Ce is the spin alone, without the orbital moment, which opposes the spin and is usually larger."], "caution": "Some of these results are doubtful; see the notes after them.", "values": {"formation_energy_eV_per_atom": -2.14, "energy_above_hull_meV_per_atom": 0, "band_gap_eV": 0.67, "density_g_per_cm3": 4.22, "volume_Å3_per_atom": 28.84, "magnetic_order_without_the_4f_moments_of_Pm": "ferromagnetic", "kind_of_order_is_decided_in_this_method": false, "net_moment_without_the_4f_moments_of_Pm_μB_per_formula_unit": 1.0, "dimensions_of_bonding": 3, "is_polar": false, "nearest_neighbours_Å": {"Pm–S": 2.84, "Ce–S": 2.87, "Rb–S": 3.32}, "neighbours": {"Rb1": "6 S at 3.32 Å [RbS₆ octahedron, angles 77 to 103°]", "Rb2": "6 S (2 at 3.33 and 4 at 3.34 Å) [RbS₆ octahedron, angles 78 to 102°]", "Ce": "6 S at 2.87 Å [CeS₆ octahedron, angles 85 to 95°]", "Pm": "6 S (4 at 2.84 and 2 at 2.85 Å) [PmS₆ octahedron, angles 85 to 95°]", "S1": "3 Pm at 2.85 Å and 3 Rb at 3.33 Å", "S2": "2 Pm at 2.84 Å, 1 Ce at 2.87 Å and 3 Rb (1 at 3.32 and 2 at 3.34 Å)"}, "lowest_mixture_of_other_formulas": [{"formula": "RbPmS2", "space_group": "R-3m", "share_of_atoms": 0.75, "formation_energy_eV_per_atom": -2.145, "structure_is_by_analogy": true}, {"formula": "RbCeS2", "space_group": "R-3m", "share_of_atoms": 0.25, "formation_energy_eV_per_atom": -2.128, "structure_is_from": "the Materials Project"}], "energy_above_that_mixture_meV_per_atom": 0}, "structure": {"cell": {"a": 8.361, "c": 22.866}, "sites": [["Rb", "3a", 0, 0, 0], ["Rb", "9e", 0.5, 0, 0], ["Ce", "3b", 0, 0, 0.5], ["Pm", "9d", 0.5, 0, 0.5], ["S", "6c", 0, 0, 0.2329], ["S", "18h", 0.1653, 0.8347, 0.1003]], "relaxed_in": "r²SCAN+rVV10", "before_relaxation": {"source": "a calculated one from the Alexandria database", "space_group": "R-3m", "cell": {"a": 8.421, "c": 23.085}, "sites": [["Rb", "3a", 0, 0, 0], ["Rb", "9e", 0.5, 0, 0], ["Ce", "3b", 0, 0, 0.5], ["Pm", "9d", 0.5, 0, 0.5], ["S", "6c", 0, 0, 0.2321], ["S", "18h", 0.1659, 0.8341, 0.1013]]}}, "notes_on_the_results": {"notes": ["Through its 6 S, Ce shares edges with 6 Pm. Through its 6 S, Pm shares edges with 2 Ce and 4 Pm. That count leaves out Rb.", "The magnetic order is undecided, since the lowest states are too close to rank with confidence. The spins lie 8.4 Å or more apart and hardly couple, so they would be paramagnetic at all but the lowest temperatures.", "Whether the band gap is direct is left open, since the calculated cell is nearly 4 copies of a smaller one, whose bands it folds together."]}, "run_times": {"relaxation_and_ground_state": ["The learned potential PET-OMat, first guess at the structure, which DFT may not use (16 atoms): 9 s on 4 vCPUs (AMD EPYC).", "Our DFT code, r²SCAN+rVV10 single point, 2 runs (16 atoms): 14 s (50 k-points, light settings) and 20 s (25 k-points, spin-polarised) on 4 vCPUs (Intel Xeon).", "Our DFT code, r²SCAN+rVV10 single point, 3 runs (32 atoms, spin-polarised): from 37 s (32 k-points, light settings) to 81 s (64 k-points) on 16 vCPUs (Intel Xeon), summing to 2.7 min.", "Our DFT code, r²SCAN+rVV10 relaxation (16 atoms, 50 k-points, spin-polarised, 5 steps): 94 s on 16 vCPUs (Intel Xeon).", "Our DFT code, r²SCAN+rVV10 single point, 5 runs (spin-polarised): from 14 s (32 atoms, 25 k-points, light settings) to 44 s (16 atoms, 108 k-points) on 16 vCPUs, summing to 2.2 min.", "Our DFT code, r²SCAN+rVV10 single point with band energies, 2 runs (16 atoms, 128 k-points, spin-polarised): 58 s (bands at 18 k-points) and 59 s (bands at 50 k-points) on 16 vCPUs (Intel Xeon).", "Together these used 2.3 vCPU-hours."]}}